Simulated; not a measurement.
{"material": "amorphous Ge₃₄Sb₁₃Se₃₀Te₂₃", "nominal_atomic_percent": {"Ge": 34.0, "Sb": 13.0, "Se": 30.0, "Te": 23.0}, "how_its_cells_were_made": "A learned potential (a NEP) cooled 6 melts of about 100 atoms (starting temperature 1200 K) at 0.7 K/ps, under 0.3 GPa, and another, PET-MAD, annealed them. VASP, in r²SCAN+rVV10 without spin, then relaxed each glass's atoms and volume at 0 K. The melts were cooled under a load, which was chosen to bring six trial glasses near their measured densities. So fast a quench leaves more disorder than a real glass has, and the composition may really crystallise or unmix.", "cell": "Number 6 of 6. One cell's values scatter about the glass's.", "atoms_in_the_cell": {"Ge": 34, "Sb": 14, "Se": 30, "Te": 23}, "structure": {"method": "A learned potential's quench, last relaxed in r²SCAN+rVV10 by our DFT code.", "cubic_cell_side_angstrom": 14.571, "positions_angstrom": {"Ge": [[8.11, 0.86, 2.78], [1.92, 1.56, 11.88], [7.5, 9.94, 10.94], [7.42, 3.51, 9.08], [12.09, 0.83, 13.18], [13.1, 10.94, 0.78], [5.69, 10.17, 9.26], [2.23, 14.36, 4.03], [14.33, 9.21, 4.62], [9.48, 4.22, 5.52], [7.14, 9.09, 13.24], [6.39, 2.93, 0.22], [7.76, 6.71, 8.55], [14.27, 10.82, 6.74], [9.55, 2.9, 10.16], [1.52, 11.8, 13.5], [1.14, 8.43, 11.8], [14.28, 8.84, 0.22], [6.17, 6.67, 1.44], [5.39, 14.19, 4.95], [10.56, 3.12, 13.91], [4.08, 13.08, 11.25], [11.39, 11.26, 13.47], [3.45, 5.53, 14.09], [8.26, 5.83, 12.78], [0.02, 9.77, 9.92], [0.23, 12.86, 3.7], [13.47, 4.88, 6.32], [0.33, 11.89, 11.33], [6.96, 9.01, 2.01], [9.25, 12.73, 9.29], [14.0, 3.35, 14.14], [8.12, 14.33, 7.8], [1.44, 4.56, 9.68]], "Sb": [[6.46, 0.63, 11.79], [11.29, 13.91, 2.67], [2.6, 3.36, 6.24], [9.89, 1.16, 6.32], [2.46, 7.07, 6.27], [2.79, 1.99, 1.1], [11.31, 13.11, 6.24], [8.81, 8.38, 4.95], [3.63, 10.27, 2.08], [11.93, 6.44, 2.99], [9.66, 8.13, 13.52], [11.89, 13.23, 9.1], [7.02, 12.31, 6.33], [11.11, 5.49, 7.38]], "Se": [[5.86, 7.06, 13.54], [8.82, 10.82, 7.95], [9.12, 1.08, 11.61], [12.83, 12.87, 12.12], [12.22, 4.78, 0.23], [0.1, 2.96, 7.05], [3.01, 2.66, 9.94], [7.4, 4.58, 6.95], [3.39, 5.28, 7.95], [0.31, 12.57, 0.82], [2.39, 5.22, 4.46], [6.42, 10.66, 0.32], [7.1, 0.69, 0.56], [5.38, 2.99, 12.64], [3.45, 13.12, 13.65], [13.54, 7.81, 12.79], [4.73, 3.61, 1.81], [2.01, 9.46, 14.12], [1.58, 10.36, 8.16], [10.29, 1.81, 2.66], [9.29, 9.23, 2.52], [1.37, 4.27, 0.64], [8.43, 5.98, 4.11], [13.09, 4.36, 4.01], [14.55, 6.89, 7.1], [6.48, 5.32, 10.23], [5.07, 12.14, 8.09], [1.61, 2.06, 3.4], [3.32, 14.52, 6.17], [13.7, 1.18, 0.46]], "Te": [[10.4, 13.59, 14.56], [6.09, 1.17, 8.9], [11.56, 7.85, 5.59], [12.38, 10.62, 3.26], [8.51, 4.49, 0.65], [2.7, 6.28, 11.55], [6.66, 2.0, 4.59], [3.54, 7.34, 1.97], [0.03, 7.26, 2.27], [14.11, 2.92, 11.56], [5.6, 8.16, 7.7], [9.68, 8.49, 10.69], [12.26, 10.48, 8.54], [5.64, 9.88, 4.09], [8.18, 12.35, 11.66], [11.44, 2.28, 8.48], [4.32, 13.75, 2.53], [1.61, 13.88, 10.17], [14.14, 13.57, 6.33], [1.94, 10.86, 4.4], [10.71, 4.66, 11.66], [3.94, 10.41, 11.17], [8.66, 12.96, 3.37]]}}, "density": {"method": "The volume that VASP's r²SCAN+rVV10 gave after the learned potential's quench.", "known_error": "It was about 4% under the measured density in 32 chalcogenide glasses and films.", "g_per_cm3": 5.09}, "thermal_conductivity": {"method": "Calculated by the harmonic theory of Allen and Feldman, in r²SCAN+rVV10 without spin, by our plane-wave PAW DFT code. That relaxed the cell's atoms again at its volume, to 0.003 eV/Å, and found its force constants by perturbation theory, at 300 eV and Γ. They were interpolated to 4×4×4 wavevectors, with the long-ranged forces of the Born charges. A mode's diffusivity sums its couplings to the others by the heat flux, and we gave that sum's delta function a Gaussian's standard deviation of 0.34 meV, which is four spacings of the lower half of the modes. The modes have Bose–Einstein statistics, and the structure is frozen at every temperature. Anharmonicity, the long free paths of sound waves, any electrons' heat and a film's interfaces are left out.", "known_error": "It usually reads low, and it failed its check on changes. For about 35 chalcogenide glasses and films at room temperature, it gave a median of about 0.75 of the measured value, and 0.6 to 1.15 for eight in ten. Most bulk selenides read about 0.7, as did Ge₂Sb₂Te₅, the best-measured film, while one laboratory's films and two Te-rich glasses mostly read high. It followed the changes among bulk Ge–Ga–Se glasses, but among like tellurides it did worse than assuming none. Other temperatures are unchecked, and many such glasses soften or crystallise below 600 K.", "at_300_k_w_per_m_k": 0.158, "along_x_y_and_z_at_300_k_w_per_m_k": [0.152, 0.155, 0.168], "by_temperature_w_per_m_k": {"100 K": 0.146, "150 K": 0.153, "200 K": 0.156, "250 K": 0.157, "300 K": 0.158, "400 K": 0.159, "500 K": 0.159, "600 K": 0.159}}, "dielectric_response": {"method": "Perturbation theory in r²SCAN+rVV10 by our DFT code, on one shifted k-point, with the ions' part from the harmonic modes at Γ. One soft mode can dominate that part in a cell.", "known_error": "These weren't checked against measurements, and defect levels in a quenched cell's gap can inflate them. In 99 chalcogenide cells the electronic constant was a median 6% above that of a method in VASP, and the static one 9%. In this cell, the program warned that the k-points may be too few for this response.", "electronic_dielectric_constant": 14.5, "static_dielectric_constant": 32.9, "mean_born_charges_e": {"Ge": 2.01, "Sb": 2.38, "Se": -2.04, "Te": -1.76}}, "run_times": ["r²SCAN+rVV10 relaxation, perturbation theory with a field and Allen–Feldman sums in our DFT code (101 atoms): 726 s on 16 vCPUs (AMD EPYC)."]}